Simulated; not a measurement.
{"formula": "RuIn3", "space_group": "P4_2/mnm", "property": "the gap and the moments in HISS, a hybrid with two range separations", "method": {"name": "a middle-range hybrid, starting from the crystal as relaxed in r²SCAN", "program": "dft", "run_in": "HISS", "in_general": "HISS has exact exchange only at middle range (Lucero et al., 2012). Spin–orbit coupling and zero-point motion are left out. Allowing for those, in our tests it usually beat HSE06 in main-group semiconductors above 1.5 eV (tetrahedral ones mostly within 0.3), copper and silver halides, and wide-gap ionic crystals, though there it stays too narrow. Narrower gaps were too wide, and transition-metal oxides' by up to 3 eV. The DFT code gives the levels and the moments, and our own scripts find the band edges among them.", "caveats": ["The authors of HISS fitted its three parameters partly to the band gaps of a small set of solids, and this crystal may have been among them."]}, "notes": ["The DFT code calculated the crystal as relaxed in r²SCAN, with no atom moved, in HISS, which has exact exchange only at middle range, on PBE: at most 36%, where two electrons are 0.8 Å apart, and none where they meet or are far apart."], "structure": {"cell": {"a": 7.023, "c": 7.298}, "sites": [["Ru", "4f", 0.1561, 0.1561, 0], ["In", "4c", 0, 0.5, 0], ["In", "8j", 0.3449, 0.3449, 0.2636]], "relaxed_in": "r²SCAN", "starting_structure": "a calculated one from the Materials Project"}, "values": {"band_gap_by_HISS_in_eV": 0.61, "excess_of_the_least_direct_gap_over_the_band_gap_by_HISS_in_eV": 0.53}, "notes_on_the_results": {"notes": ["Band gap (HISS): 0.61 eV, indirect, from a point near k = (0.46, 0.42, 0.5) to a point near k = (0, 0, 0.4). The least direct gap is 1.14 eV, at a point near k = (0.36, 0, 0.25). r²SCAN's own gap is 0.39 eV, and its least direct gap is 0.77 eV. Here k is in the reciprocal axes of the conventional cell."]}, "run_times": {"this_calculation": ["HISS single point with band energies (16 atoms, 54 k-points, bands at 10 k-points): 10 min on 16 vCPUs (AMD EPYC)."]}}